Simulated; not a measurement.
{"formula": "Sr4HfO6", "space_group": "R-3c", "property": "band gap", "method": {"name": "HSE06, without phonons or spin–orbit coupling, but for the values that name the coupling", "program": "dft"}, "notes": ["The change that spin–orbit coupling makes to the gap is from HSE06 made self-consistent with it."], "values": {"band_gap_eV": 5.37, "gap_type": "direct", "valence_top_at": "Γ", "conduction_bottom_at": "Γ", "least_direct_gap_eV": 5.37, "band_gap_with_spin_orbit_eV": 5.31, "least_direct_gap_with_spin_orbit_eV": 5.31}, "structure": {"cell": {"a": 9.924, "c": 12.12}, "sites": [["Sr", "6a", 0, 0, 0.25], ["Sr", "18e", 0.3572, 0, 0.25], ["Hf", "6b", 0, 0, 0], ["O", "36f", 0.0271, 0.1838, 0.3984]], "relaxed_in": "r²SCAN", "starting_structure": "a calculated one from the Alexandria database"}, "ground_state": {"method": "r²SCAN", "program": "dft", "energy_above_hull_meV_per_atom": 66, "band_gap_eV": 4.33, "band_gap_with_spin_orbit_eV": 4.29, "magnetic_order": "none"}, "notes_on_the_results": {"on_the_method": {"known_error": "In our tests on crystals other than halides to which it gave 4 to 6 eV, HSE06 missed 14 measured band gaps by 0.4 eV on average, nearly always too narrow, and 28 edges of absorption by as much, either way."}}, "run_times": {"this_property": ["HSE06 single point with band energies, 2 runs (22 atoms, 3×3×3 k-mesh): 34 s (bands at 1 k-point) and 35 s (bands at 7 k-points) on 16 vCPUs (AMD EPYC).", "HSE06+SOC single point with band energies (22 atoms, 3×3×3 k-mesh, bands at 1 k-point): 4.4 min on 16 vCPUs (AMD EPYC).", "Together these used 89 vCPU-minutes."]}}